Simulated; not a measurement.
{"formula": "Co4Ni", "space_group": "I4/m", "property": "surface energy and work function", "of": {"face": "(1 1 0)", "terminations": ["Ni, with Co at 0.78 Å beneath it as cut", "Co, with Co at 0.78 Å, Co at 1.57 Å and Co at 2.35 Å beneath it as cut"]}, "method": {"name": "r²SCAN on a slab", "program": "dft", "known_error": "In our r²SCAN tests on four faces of Fe and Ni, work functions were 0.25 to 1.0 eV too low, and Fe's mean surface energy matched measurement; other magnets' are untested."}, "notes": ["The slab was started in the crystal's magnetic order, and no other was tried at the face.", "The surface stress is rough: in our test on one face of a metal, it went from 0.8 to 1.9 N/m with the mesh and the thickness.", "The moments are sizes, for each element's outermost atoms, however deep those lie. Each is within a sphere whose radius is about 0.4 of its atom's shortest bond, so a change in that bond at the face changes the value by that alone.", "The slab's two sides differ, so its energy and stress are their means, and any pair of numbers is in the order of the terminations.", "The slab is bare and stoichiometric. A learned potential (PET-OMat) chose its cut and starting positions, from which r²SCAN relaxed it, with its middle held. A reconstruction may have been missed, and no other thickness was tried.", "The remaining notes are on the crystal's structure and ground state.", "r²SCAN puts the magnetic metals Cr, Fe and Co too low in energy beside many of their compounds, so one that has been made can seem unstable, most of all where that element is among its competing phases.", "r²SCAN can give a metal moments that are too large, or that the real one lacks, and can choose the wrong order."], "values": {"mean_surface_energy_J_per_m2": 2.79, "work_function_eV": [4.42, 4.15], "mean_tensile_surface_stress_averaged_over_directions_N_per_m": 1.7, "outer_atoms_move_out_from_slab_middle_A": [{"Ni": -0.12}, {"Co": -0.15}], "moment_within_spheres_of_topmost_atoms_μB": [{"Ni": 0.89, "Co": 2.04}, {"Ni": 0.75, "Co": 2.12}], "their_moment_within_spheres_in_the_crystal_μB": [{"Ni": 0.73, "Co": 1.97}, {"Ni": 0.73, "Co": 1.97}]}, "structure": {"cell": {"a": 5.51, "c": 3.525}, "sites": [["Co", "8h", 0.2011, 0.4001, 0], ["Ni", "2a", 0, 0, 0]], "relaxed_in": "r²SCAN", "starting_structure": "a calculated one from the Alexandria database", "slab": {"atoms": 15, "thickness_A": 11.7, "surface_cell": {"a": 3.52, "b": 4.28, "gamma": 65.7}}}, "ground_state": {"method": "r²SCAN", "program": "dft", "energy_above_hull_meV_per_atom": 27, "magnetic_order": "ferromagnetic"}, "notes_on_the_results": {"notes": ["The cut breaks 43.7 Co–Ni (2.47 Å) and 29.1 Co–Co (2.46 to 2.48 Å) bonds per nm², for the two new faces together.", "Another cut of this face gives 2.76 J/m²."]}, "run_times": {"this_property": ["The learned potential PET-OMat, first guess at the structure, which DFT may not use (5 atoms): 14 s on 4 vCPUs (AMD EPYC).", "The learned potential PET-OMat, screening and relaxations of candidate slabs, 3 runs (at most 96 atoms): from 24 s (1 face) to 82 s (15 faces) on 16 vCPUs (AMD EPYC), summing to 2.3 min.", "r²SCAN relaxation in a fixed cell, 5 runs (spin-polarised, cell with vacuum): from 54 s (15 atoms, 121 k-points, 5 steps) to 3.1 min (40 atoms, 45 k-points, 4 steps) on 16 vCPUs (AMD EPYC), summing to 8.5 min.", "r²SCAN single point, 10 runs (spin-polarised): from 54 s (5 atoms, 3,861 k-points) to 4.0 min (40 atoms, 91 k-points, cell with vacuum) on 16 vCPUs (AMD EPYC), summing to 17 min.", "Together these used 7.4 vCPU-hours.", "These runs were for 5 cuts of its faces together."]}}